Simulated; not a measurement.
{"formula": "Ca3N2", "space_group": "C2/m", "property": "lattice thermal conductivity", "of": {"temperature_K": 600}, "method": {"name": "the phonons' Boltzmann equation with three-phonon, four-phonon and isotope scattering, and wave-like tunnelling between branches, on forces from r²SCAN", "program": "The DFT code, phono3py 4.13 and FourPhonon 1.3, with our own scripts for the force constants", "known_error": "In our tests near 300 K, some in PBEsol, crystals that were too anharmonic for this method or had imaginary modes came out at 0.3 to 4 times the measured value."}, "notes": ["An element's sites are numbered in the order in which the structure lists them.", "Wavevectors q are in the reciprocal axes of the conventional cell.", "The remaining notes are on the crystal's structure and ground state.", "A real form can lie above another if it is made at high pressure or temperature. DFT can also misrank two forms, as r²SCAN puts rutile above anatase, and hcp Co above bcc.", "The gap in r²SCAN is typically 20 to 30% too narrow, by our tests."], "caution": "Some of these results are doubtful; see the notes after them.", "structure": {"cell": {"a": 14.872, "b": 3.777, "c": 9.299, "beta": 100.51}, "sites": [["Ca", "2a", 0, 0, 0], ["Ca", "4i", 0.0302, 0, 0.6597], ["Ca", "4i", 0.2904, 0, 0.3791], ["Ca", "4i", 0.3278, 0, 0.0346], ["Ca", "4i", 0.3732, 0, 0.7216], ["N", "4i", 0.141, 0, 0.4881], ["N", "4i", 0.1825, 0, 0.1305], ["N", "4i", 0.4692, 0, 0.1885]], "relaxed_in": "r²SCAN", "starting_structure": "a calculated one from the Materials Project"}, "values": {"conductivity_W_per_m_K": null}, "ground_state": {"method": "r²SCAN", "program": "dft", "energy_above_hull_meV_per_atom": 39, "magnetic_order": "none"}, "notes_on_the_results": {"notes": ["The conductivity isn't settled, since at 600 K the calculated widths of its phonons are on average 9.8% of their frequencies, and we trust this perturbation theory only up to 8%. The fitted force constants give no imaginary phonon.", "The solution itself came to 1.84 W/(m K), as a mean over directions. That and the figures below may be far off, and count as no values. In our tests, crystals that were too anharmonic mostly came out at 0.4 to 0.9 times their measured conductivities, but CuI at 4 times. The force constants were fitted to the forces in 92 randomly displaced supercells, with Born charges found by perturbation theory with r²SCAN.", "By direction, the solution came to 1.94 W/(m K) along a, 2.04 along b and 1.56 along c.", "The heat capacity is 2.32 MJ/(m³ K). In displacements as large as classical thermal motion's, the cubic forces are 22% of the harmonic ones. The strongest bonds set that figure, which says little of a loosely held atom. Over all the modes, most of which carry little heat, the phonons' widths are on average 9.8% of their frequencies. Four-phonon collisions make 22% of the scattering of those that carry the heat.", "Half of the heat is carried by phonons below 84 cm⁻¹, and nine tenths below 302, in a spectrum that reaches 574. Half is carried by free paths of over 1.9 nm, in modes that hold 1.9% of the heat capacity. Half is carried by phonons that are faster than 3.1 km/s, and half by those that live longer than 0.66 ps. These medians follow whichever modes still carry the heat, so more scattering can raise them.", "By frequency, in steps of 50 cm⁻¹ from zero, the shares of the heat are 25, 30, 11, 11, 10, 3, 3, 2 and 1%, with 4% above 450. By branch, counted from the lowest at each wavevector, the first 6 carry 13, 25, 14, 4, 2 and 2%, and the other 39 together 39%.", "These are the 8 modes with the largest shares of the heat on this mesh of 450 wavevectors, each with its number of equivalent wavevectors, its frequency, speed and lifetime, and their joint share: branch 2 at q = (0, 1/15, 0), ×2, 28 cm⁻¹, 4.8 km/s, 17 ps, 4.0%; branch 2 at q = (1/3, 0, 0), ×2, 35 cm⁻¹, 4.6 km/s, 9.8 ps, 3.0%; branch 3 at q = (0, 1/15, 0), ×2, 41 cm⁻¹, 6.8 km/s, 4.2 ps, 2.0%; branch 1 at q = (0, 1/15, 1/5), ×4, 35 cm⁻¹, 4.4 km/s, 4.2 ps, 1.9%; branch 3 at q = (1/3, 1/15, −1/5), ×4, 72 cm⁻¹, 6.1 km/s, 1.9 ps, 1.6%; branch 2 at q = (0, 1/15, 1/5), ×4, 40 cm⁻¹, 4.5 km/s, 3.4 ps, 1.5%; branch 3 at q = (0, 1/15, 1/5), ×4, 57 cm⁻¹, 5.8 km/s, 1.9 ps, 1.4%; branch 3 at q = (0, 0, 1/5), ×2, 51 cm⁻¹, 6.5 km/s, 2.4 ps, 1.4%. The modes nearest Γ also stand for the longer waves that the mesh misses, so their shares, and those of the lowest frequencies, depend on the mesh. The four-phonon rates are sampled at random, so the lifetime and share of a mode that is scattered mostly that way can be far off.", "It would be 17% higher without four-phonon scattering, the same with one isotope of each element, and the same by relaxation times. Tunnelling between modes gives 46% of it, or 0.85 W/(m K), which is left out of the shares of the heat above. Our own correction for the longest sound waves, which phono3py's mesh samples poorly, gives 6% of the conductivity. In grains of 100 nm, whose walls scatter every phonon, it is 1.76 W/(m K), or 96% as much. That includes 0.85 W/(m K) of tunnelling, which was calculated again with the walls' scattering added to the modes' widths. Of the heat in those grains, tunnelling aside, half is carried below 96 cm⁻¹ and nine tenths below 314, and the lowest three branches carry 48%. With tunnelling, the conductivity within such a grain is 1.85 W/(m K) along a, 1.92 along b and 1.52 along c. Tunnelling isn't calculated again for the mean values without four-phonon scattering and with one isotope of each element, but is held at 0.85 W/(m K).", "By the fitted force constants, the lowest optical mode at Γ is 80 cm⁻¹, moving the atoms mostly along b, with 86% of its kinetic energy on Ca (40% on Ca2 and 39% on Ca5) and 14% on N (13% on N3); and the lowest mode of the waves that double the cell, at q = (0, 0, 1/2), is 40 cm⁻¹, moving the atoms mostly along b, with 86% of its kinetic energy on Ca (31% on Ca4 and 19% on Ca5) and 14% on N. Under 40 cm⁻¹ the fit can be off by tens of cm⁻¹, and can hide a weak instability. A mode can be low because its atoms are heavy, so these shares needn't show which atom is held most loosely.", "At 600 K its phonons are strongly damped. Heat then also shifts their frequencies, which is left out, and can change the value by a third or more.", "A separate calculation of its harmonic spectrum, by frozen waves, found no imaginary mode at its own wavevectors.", "The remaining notes are on the crystal's structure and ground state.", "The crystal lies 39 meV per atom above another structure of this formula, one from the Materials Project in space group Ia-3."]}, "run_times": {"this_property": ["Drawing of randomly displaced supercells: 2 s on 4 vCPUs (AMD EPYC).", "r²SCAN single point, 96 runs: from 6 s (45 atoms, 2×2×2 k-mesh) to 47 s (75 atoms, 18 k-points) on 16 vCPUs, summing to 31 min.", "r²SCAN DFPT permittivity and Born charges with their ground state (15 atoms, 60 k-points, further k-points of its own for the field's response): 21 s on 16 vCPUs (AMD EPYC).", "phono3py and FourPhonon, phonon Boltzmann transport with three-phonon scattering and randomly sampled four-phonon processes, after a fit of force constants to given forces (15 atoms, 450 three-phonon q-points): 8.1 min on 16 vCPUs (AMD EPYC).", "Together these used 11 vCPU-hours."]}}